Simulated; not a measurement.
{"formula": "ScN", "space_group": "Fm-3m", "property": "relaxed structure and ground state", "method": {"name": "MS2", "program": "VASP 6.6.1", "in_general": "The crystal is relaxed with density functional theory in VASP, a plane-wave PAW code, using MS2, a meta-GGA functional, with spin. DFT starts from a learned potential's guess (PET-MAD or PET-OMat) where that lies near the starting structure, and from the starting structure too where the guess goes far. A few collinear magnetic orders are tried wherever a moment survives, and the relaxation keeps the starting symmetry unless such an order lowers it. All this is at 0 K, for perfectly ordered crystals, without zero-point energy, spin–orbit coupling, a Hubbard U or long-range dispersion forces. VASP gives the energies, forces and stresses, and our own optimiser moves the atoms and the cell, with the stress corrected for the finite cutoff. In our tests, runs on one structure settled in states up to 0.17 eV per atom apart, and volumes were up to 8% too small."}, "values": {"volume_Å3_per_atom": 11.34, "density_g_per_cm3": 4.32, "formation_energy_eV_per_atom": -2.046, "band_gap_eV": 0.22, "least_direct_gap_eV": 1.19, "magnetic_order": "none"}, "structure": {"cell": {"a": 4.494}, "sites": [["Sc", "4a", 0, 0, 0], ["N", "4b", 0.5, 0.5, 0.5]], "relaxed_in": "MS2", "starting_structure": "a measured one from the Crystallography Open Database", "before_relaxation": {"space_group": "Fm-3m", "cell": {"a": 4.5}, "sites": [["Sc", "4a", 0, 0, 0], ["N", "4b", 0.5, 0.5, 0.5]]}}, "measured": ["Measured at an unlisted temperature: a = 4.500 Å (Schuster and Bauer, Journal of the Less-Common Metals 109, 345, 1985; COD 1539297). The relaxed volume is 0.4% smaller."], "notes_on_the_results": {"notes": ["Relaxed ScN: space group Fm-3m, 2 atoms in the primitive cell, 11.34 Å³ per atom, 4.32 g/cm³", "Neighbours: Sc has 6 N at 2.25 Å and 12 Sc at 3.18 Å [ScN₆ octahedron]. N has 6 Sc at 2.25 Å.", "Formation energy: −2.046 eV per atom, from hcp Sc (space group P6_3/mmc, ferromagnetic in MS2, unlike the real metal) and N₂ molecules.", "Magnetism: no moments survive from a start with parallel spins.", "Band gap (MS2): 0.22 eV, indirect, from Γ to X. The least direct gap is 1.19 eV, at X."]}, "run_times": {"this_calculation": ["VASP, MS2 single point, 3 runs (2 atoms): from 18 s (6×6×6 k-mesh, spin-polarised, light settings) to 24 s (10×10×10 k-mesh) on 4 vCPUs, summing to 63 s.", "The learned potential PET-OMat, finite-difference Hessian to precondition DFT's relaxation (2 atoms): 8 s on 4 vCPUs (Intel Xeon).", "VASP, MS2 relaxation (2 atoms, 432 k-points, 3 steps): 50 s on 4 vCPUs (Intel Xeon).", "VASP, MS2 single point with band energies (2 atoms, 10×10×10 k-mesh, bands at 189 k-points): 52 s on 4 vCPUs (Intel Xeon).", "Together these used 12 vCPU-minutes."]}}